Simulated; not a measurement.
{"formula": "BiInSeS2", "space_group": "P2_1/m", "property": "refractive index and optical absorption", "method": {"name": "r²SCAN with spin–orbit coupling, by independent particles, with the shift that would give HSE06's gap without the coupling, and without excitons, local fields or phonons", "program": "dft", "known_error": "In our tests it missed 15 measured gaps of compounds of Tl, Pb or Bi by 0.4 eV on average, mostly too low, and eight refractive indices were 4% too high."}, "notes": ["Each transition is smeared by 0.1 eV, which limits how well an onset is placed.", "The remaining notes are on the crystal's structure and ground state.", "Without spin–orbit coupling, the gap in r²SCAN+rVV10 of a compound of Pb, Bi or Po can be far wider than the real one, as it is in PbTe and Bi₂Te₃.", "With spin–orbit coupling a gap in r²SCAN+rVV10 is usually too narrow, so it needn't be nearer the real one than the gap without."], "values": {"refractive_index_at_long_wavelengths": 3.27, "electronic_permittivity": 10.7, "refractive_index_at_589_nm": 3.88, "refractive_index_at_589_nm_by_polarisation": {"at 4° from a": 3.5, "along b": 4.15, "nearly perpendicular to the ab plane": 4.04}, "birefringence_at_long_wavelengths": 0.38, "birefringence_at_589_nm": 0.642, "abbe_number": null, "onset_of_direct_absorption_at_1_per_μm_eV": 1.5, "onset_above_band_gap_eV": 0.08, "onset_of_direct_absorption_at_10_per_μm_eV": 1.9, "direct_absorption_at_589_nm_per_μm": 21, "efficiency_of_an_ideal_solar_cell_0.5_μm_thick_by_direct_absorption_percent": 29.3}, "structure": {"cell": {"a": 6.609, "b": 3.978, "c": 9.954, "beta": 92.11}, "sites": [["Bi", "2e", 0.1137, 0.25, 0.3564], ["In", "2e", 0.7354, 0.25, 0.9876], ["Se", "2e", 0.0738, 0.25, 0.8434], ["S", "2e", 0.4312, 0.25, 0.145], ["S", "2e", 0.7561, 0.25, 0.4747]], "relaxed_in": "r²SCAN+rVV10", "starting_structure": "a calculated one, made by putting other elements into a structure from the Materials Project or the Crystallography Open Database and relaxing it with the learned potential PET-OMat"}, "ground_state": {"method": "r²SCAN+rVV10", "program": "dft", "energy_above_hull_meV_per_atom": 46, "magnetic_order": "none"}, "notes_on_the_results": {"notes": ["Every transition is moved up by 0.34 eV, which without the coupling would make the least direct gap 1.93 eV, as in HSE06. The coupling narrows r²SCAN's least direct gap by 0.44 eV, to 1.15 eV, which the shift makes 1.49 eV. It narrows r²SCAN's band gap by 0.37 eV, and the same change turns the 1.79 eV in HSE06 into 1.42 eV.", "Some polarisation reaches 1 per μm at 1.49 eV, and at 1.66 eV all of them do, a spread of 0.17 eV. The first polarisation lies nearly perpendicular to the ab plane and the last at 6° from a, 89° apart.", "Up to 8 eV, the mean ε₂, smoothed, has a peak of 14 at 4.3 eV.", "Light of 589 nm lies above the direct gap, so the index there is the real part of a complex one, which we haven't tested and which can change fast with the wavelength. The mean index doesn't rise from 656 nm to 486, where it is 4.13 and 4.06, so it has no Abbe number.", "Sunlight (AM1.5G) offers 32.0 mA/cm² above the band gap of 1.42 eV, of which a film 500 nm thick on a mirror, with no reflection at its front, absorbs 28.4 by direct transitions. With only the radiative loss of a perfect absorber with that gap, a film's efficiency would be 29.3%.", "Without the coupling, by the same functional and shift, absorption would reach 1 per μm at 2.12 eV, which is 0.33 eV above its band gap of 1.79 eV; the spread between polarisations would be 0.24 eV; at 589 nm the absorption would be 0.77 per μm and the index 3.75; a film's efficiency would be 18.0%."]}, "run_times": {"this_property": ["r²SCAN single point, 2 runs (10 atoms): 8 s (36 k-points) and 15 s (150 k-points) on 4 vCPUs (AMD EPYC).", "r²SCAN single point with band energies (10 atoms, 36 k-points, bands at 102 k-points): 10 s on 16 vCPUs (AMD EPYC).", "r²SCAN single point with band energies, 3 runs (10 atoms, 36 k-points): from 11 s (bands at 20 k-points) to 14 s (bands at 35 k-points) on 4 vCPUs (AMD EPYC), summing to 39 s.", "HSE06 single point with band energies (10 atoms, 72 k-points, bands at 8 k-points): 47 s on 16 vCPUs (AMD EPYC).", "r²SCAN+SOC single point with band energies (10 atoms, 36 k-points, with a search for the band edges over many further k-points): 12 s on 16 vCPUs (AMD EPYC).", "r²SCAN+SOC single point with independent-particle optics (10 atoms, 72 k-points, 1,944-point k-mesh for the optics, 96 empty bands): 23 min on 32 vCPUs (AMD EPYC).", "r²SCAN single point with independent-particle optics (10 atoms, 72 k-points, 1,944-point k-mesh for the optics, 48 empty bands): 2.5 min on 16 vCPUs (AMD EPYC).", "r²SCAN single point with independent-particle optics (10 atoms, 60 k-points, 48 empty bands): 4.0 min on 4 vCPUs (AMD EPYC).", "Together these used 14 vCPU-hours."]}}